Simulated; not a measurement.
{"formula": "VFe2Pt", "space_group": "P4/mmm", "property": "electric field gradients and quadrupole couplings", "method": {"name": "r²SCAN", "program": "dft", "known_error": "These runs use the DFT code's usual PAW data, as the ground state did."}, "notes": ["The gradients are for atoms at rest. Vzz is the tensor's principal value of largest size. A coupling is the size of eQVzz/h, for the isotope's tabulated quadrupole moment Q (Stone, IAEA, INDC(NDS)-0833, 2021).", "Spin–orbit coupling is left out, which can move the gradients at and beside Pt. In our tests it moved some heavy elements' by next to nothing, and Bi's in Bi₂Se₃ by over half.", "We haven't compared a gradient at Pt with measurement, so the known error doesn't cover it.", "The gradients are those of the magnetic state, whose order, uneven filling of the orbitals or slight distortion can give a site a gradient or an asymmetry that the structure's symmetry forbids. Where it makes a site's atoms differ, the largest is given. An NQR line leaves out the hyperfine field of that order, which would split it.", "The remaining notes are on the crystal's structure and ground state.", "r²SCAN puts the magnetic metals Cr, Fe and Co too low in energy beside many of their compounds, so one that has been made can seem unstable, most of all where that element is among its competing phases.", "r²SCAN can give a metal moments that are too large, or that the real one lacks, and can choose the wrong order."], "caution": "Some of these results are doubtful; see the notes after them.", "values": {"sites": {"V": {"Vzz_1e21_V_per_m2": 1.34, "asymmetry": 0.0, "isotope": "51V", "quadrupole_coupling_size_MHz": 1.68, "highest_NQR_line_MHz": 0.36}, "Fe": {"Vzz_1e21_V_per_m2": 1.79, "asymmetry": 0.3}, "Pt": {"Vzz_1e21_V_per_m2": -6.91, "asymmetry": 0.0, "Vzz_axis": "along c"}}}, "structure": {"cell": {"a": 3.759, "c": 3.721}, "sites": [["V", "1a", 0, 0, 0], ["Fe", "2e", 0, 0.5, 0.5], ["Pt", "1c", 0.5, 0.5, 0]], "relaxed_in": "r²SCAN", "starting_structure": "a calculated one from the Open Quantum Materials Database"}, "ground_state": {"method": "r²SCAN", "program": "dft", "energy_above_hull_meV_per_atom": 36, "magnetic_order": "ferrimagnetic"}, "notes_on_the_results": {"notes": ["By Löwdin's projections in the DFT code, Pt's d orbitals hold 9.01 electrons, and dxy + dx²−y² − (dxz + dyz)/2 − dz² is −0.02, with z along the axis of Vzz. These counts move charge from anions to cations, so they compare only between sites with like neighbours, and to about 0.03 electron. A positive imbalance makes Vzz more positive, but uneven p orbitals, which aren't counted, often outweigh it.", "The gradient at Pt is what is left of large parts that cancel.", "At V and Fe, a coarser mesh of k-points may change the gradient by up to a quarter, or by 0.04 × 10²¹ V/m² where it is small."]}, "run_times": {"this_property": ["r²SCAN single point with electric field gradients (4 atoms, 18,522 k-points, spin-polarised): 46 s on 16 vCPUs (Intel Xeon).", "r²SCAN single point with electric field gradients on a coarser k-mesh as a check (4 atoms, 7,260 k-points, spin-polarised): 2.3 min on 4 vCPUs (Intel Xeon).", "r²SCAN single point (4 atoms, 3,888 k-points, spin-polarised): 95 s on 4 vCPUs (AMD EPYC).", "Together these used 28 vCPU-minutes."]}}